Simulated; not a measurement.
{"material": "amorphous SiO₂/largely crystalline HfO₂ with an oxide layer of 75% Ta and 25% Ca", "family": "dipole layers between amorphous silica and largely crystalline hafnia", "design": {"dopant": "Ca", "codopant": "Ta", "share": 75}, "added_cations_1e14_per_cm2": {"Ca": 1.81, "Ta": 5.44}, "method": "Learned potentials made this structure. NEP89 quenched the two films, and PET-MAD relaxed them, and then, with every mass set to 25 u, melted the middle of the stack at 5000 K, held it at 3200 K for 4.5 ps, cooled it to 1400 K in 9 ps and then to 100 K, and relaxed it. r²SCAN at 500 eV (PAW, Γ point, dipole correction) then relaxed it for up to 12 steps, towards 0.12 eV/Å. Atoms tagged 0 stayed where the potentials put them, and those tagged 2 moved as one body. The undoped stacks' and crystalline oxides' values were calculated beforehand in the DFT code, with the same PAW files. A threshold shift is the vacuum step of a blank, which is the same stack with a layer of HfO₂, less this stack's.", "check_against_measurements": "This method missed its check: for six elements, differences between mean shifts were 0.32 V off, where 0.25 was allowed and predicting no change gives 0.44. That supports a large change's direction, and not its size. The other quantities are unchecked. No measured shift was compared for Ca.", "limits": "There is no silicon channel, gate metal or fixed charge, and the layer was put at the interface by hand. The potentials have no explicit long-range electrostatics. PET-MAD's energies favour large dipoles more than r²SCAN's do, so it probably exaggerates differences between layers. The slab's free faces can set its gap. The melt's height is fixed by an assumed volume for each oxide, which the added thickness mostly repeats.", "note": "This is one small glass. Its step scatters from glass to glass by 0.6 to 1.2 V, depending on the layer, so only the mean of many is a prediction. A state's shares are as the DFT code divides it among the atoms, and another division would give other shares.", "zero_of_the_shifts": "The blank only adds HfO₂ to HfO₂, which should shift nothing, yet its vacuum step lies 0.26 ± 0.05 V from that of the stack with no layer, for an unknown cause. So the zero of these shifts is unsure by about that much, and those from the blank were mostly more negative than the measured ones.", "threshold_shift_of_all_cells_V": {"mean": -0.268, "standard_error": 0.07, "cells": 128, "mean_from_the_stack_with_no_layer": -0.003}, "r2SCAN": {"vacuum_step_hafnia_less_silica_eV": -1.309, "slab_gap_eV": 3.946, "highest_filled_state_shares": {"O": 0.95, "Si": 0.0, "Hf": 0.05, "Ta": 0.0, "Ca": 0.0}, "lowest_empty_state_shares": {"O": 0.34, "Si": 0.01, "Hf": 0.04, "Ta": 0.6, "Ca": 0.01}, "threshold_shift_V": -0.275, "largest_force_left_eV_per_angstrom": 0.106, "dopants": {"Ca": {"effective_coordination_number": 4.34, "oxygen_bond_angstrom": 2.297, "share_of_its_oxygens_on_Si": 0.3, "share_of_its_oxygens_on_Hf": 0.2}, "Ta": {"effective_coordination_number": 4.73, "oxygen_bond_angstrom": 1.928, "share_of_its_oxygens_on_Si": 0.2, "share_of_its_oxygens_on_Hf": 0.48}}, "Si_O_Si_bridges": 45, "oxygens_on_one_Si": 6, "O_O_bonds": 0}, "structure_from_the_learned_potentials": {"cell_angstrom": [10.5, 10.5, 30.0], "elements": "O O Si O O O O Si O O O Si O O O Si O Si Si O O O O O O O Si O Si Si O O O Si O O Si O Si O Si O O O O Si O O Si O Si O O O O Si O O Si O O Si Si O O Si Si O Si Si O O O Hf O Hf O Hf Hf Hf Hf Hf O O O O O Hf O O O O O O O Hf O Hf O Hf O Hf O O Hf O Hf O Hf O O O Hf O O O O Hf O O O O O Hf O Hf Hf O O O Hf O Hf O O O O Hf O Hf O O O O O Ta O O Ta O Ta Ta O Ta O O O O O Ca Ta O Ca O O O O O O", "tags": "0111011001111001111101001101100101010000011001100000110001111011000011011112221212222212111212112221222111221211112221221212112112111111222221211111111111111111111111111", "positions_angstrom": [[8.967, 6.445, 8.484], [1.04, 9.637, 12.092], [1.339, 3.17, 12.126], [4.855, 6.937, 9.937], [9.405, 0.626, 8.37], [8.318, 5.834, 12.712], [9.316, 4.642, 10.577], [9.169, 3.607, 6.615], [5.308, 5.463, 5.656], [6.385, 3.804, 12.455], [8.478, 8.601, 12.992], [8.638, 7.402, 12.025], [3.438, 8.23, 11.959], [7.286, 8.563, 8.248], [1.901, 3.538, 7.897], [10.472, 0.359, 12.209], [7.24, 0.242, 9.589], [2.083, 4.377, 9.27], [8.823, 10.445, 9.676], [2.672, 9.714, 10.027], [4.008, 9.13, 7.737], [3.682, 4.682, 9.42], [6.119, 5.39, 8.089], [0.86, 5.498, 9.157], [5.491, 9.319, 10.892], [9.912, 0.492, 13.704], [3.455, 10.267, 8.732], [0.308, 4.307, 12.728], [2.605, 9.596, 11.635], [6.698, 5.622, 6.537], [3.082, 10.198, 5.575], [9.281, 0.39, 11.137], [2.336, 0.606, 7.908], [8.826, 1.318, 14.584], [7.866, 4.524, 6.19], [0.711, 1.744, 11.875], [9.377, 0.523, 6.743], [7.292, 7.122, 6.181], [1.704, 3.716, 6.294], [3.676, 7.601, 5.441], [1.979, 0.696, 6.314], [3.534, 2.845, 16.95], [5.723, 6.925, 12.341], [3.804, 6.419, 7.621], [4.608, 0.813, 9.255], [3.432, 1.514, 13.538], [5.984, 1.4, 11.478], [8.884, 2.026, 6.291], [8.414, 7.812, 9.158], [9.402, 3.874, 8.2], [4.685, 5.792, 8.812], [0.396, 0.261, 6.166], [1.848, 3.632, 10.684], [2.5, 2.898, 13.274], [2.661, 4.949, 5.731], [9.754, 5.168, 9.105], [0.123, 4.007, 5.933], [10.198, 6.835, 11.73], [6.267, 2.233, 12.83], [4.369, 7.425, 16.902], [7.81, 7.416, 10.616], [7.172, 8.71, 6.614], [9.736, 5.287, 11.994], [3.276, 0.409, 12.369], [8.358, 9.813, 6.245], [4.127, 9.036, 6.12], [3.829, 6.07, 6.038], [2.122, 2.226, 5.738], [4.908, 7.839, 11.287], [5.807, 0.312, 10.313], [5.762, 9.239, 5.948], [9.481, 8.948, 9.501], [8.962, 4.006, 19.299], [7.012, 3.304, 19.012], [0.282, 1.821, 20.649], [3.798, 9.476, 23.024], [0.296, 5.595, 24.504], [2.045, 1.64, 24.127], [3.95, 8.335, 18.705], [7.293, 4.232, 23.034], [5.556, 5.854, 20.456], [2.046, 6.892, 24.132], [9.036, 5.642, 22.552], [7.298, 8.04, 24.559], [9.034, 0.391, 22.541], [0.296, 8.038, 24.555], [9.629, 6.714, 18.68], [0.295, 4.229, 23.029], [5.341, 4.522, 18.93], [1.11, 10.091, 18.656], [7.392, 1.743, 20.32], [5.549, 8.362, 22.743], [3.519, 10.144, 17.622], [2.045, 5.641, 22.549], [0.374, 4.475, 20.853], [0.277, 8.329, 19.366], [7.293, 2.787, 24.557], [7.295, 9.478, 23.024], [9.042, 3.116, 22.74], [9.091, 5.681, 20.456], [9.045, 8.362, 22.74], [0.294, 9.477, 23.026], [7.29, 0.345, 24.498], [2.043, 4.528, 18.938], [7.263, 8.536, 19.276], [0.288, 9.716, 20.943], [9.041, 1.641, 24.126], [5.544, 3.115, 22.743], [1.98, 0.576, 20.383], [5.547, 5.644, 22.55], [3.665, 1.801, 20.664], [7.236, 5.375, 17.305], [0.338, 3.274, 19.12], [5.383, 1.994, 18.878], [3.797, 0.342, 24.497], [2.047, 3.112, 22.738], [0.296, 2.785, 24.55], [9.079, 0.654, 20.431], [5.543, 0.392, 22.539], [3.796, 8.036, 24.554], [7.165, 4.509, 20.88], [2.046, 8.362, 22.74], [7.265, 4.409, 14.796], [5.547, 6.891, 24.137], [3.045, 0.916, 14.981], [3.727, 3.231, 19.184], [5.544, 1.638, 24.127], [7.324, 8.298, 17.158], [3.778, 4.523, 20.908], [0.288, 0.344, 24.497], [5.436, 0.63, 20.385], [7.337, 9.792, 20.917], [2.107, 5.931, 20.442], [1.993, 7.445, 18.817], [3.619, 9.761, 20.656], [9.026, 9.599, 18.954], [7.292, 5.595, 24.514], [9.044, 6.892, 24.136], [3.792, 2.784, 24.556], [3.796, 4.228, 23.031], [2.043, 0.389, 22.544], [0.341, 6.984, 20.861], [3.796, 5.594, 24.506], [3.849, 7.039, 20.432], [0.884, 0.976, 16.388], [0.098, 6.377, 16.85], [4.574, 5.119, 14.238], [4.927, 2.043, 13.728], [10.094, 0.003, 17.314], [9.305, 6.162, 15.561], [2.748, 1.118, 16.858], [6.183, 6.876, 16.757], [7.649, 2.846, 17.174], [8.481, 4.148, 16.151], [10.304, 4.433, 17.196], [6.588, 6.918, 14.93], [2.039, 1.927, 18.701], [1.68, 6.157, 16.04], [5.749, 7.163, 18.86], [8.518, 8.398, 15.134], [6.177, 5.443, 13.52], [8.745, 0.243, 15.874], [2.863, 4.422, 15.348], [7.484, 1.56, 13.697], [7.51, 7.009, 20.556], [9.636, 1.488, 18.444], [9.37, 2.745, 15.103], [10.354, 8.512, 16.918], [5.617, 9.653, 19.034]]}, "structure_after_r2SCAN": {"cell_angstrom": [10.5, 10.5, 30.0], "elements": "O O Si O O O O Si O O O Si O O O Si O Si Si O O O O O O O Si O Si Si O O O Si O O Si O Si O Si O O O O Si O O Si O Si O O O O Si O O Si O O Si Si O O Si Si O Si Si O O O Hf O Hf O Hf Hf Hf Hf Hf O O O O O Hf O O O O O O O Hf O Hf O Hf O Hf O O Hf O Hf O Hf O O O Hf O O O O Hf O O O O O Hf O Hf Hf O O O Hf O Hf O O O O Hf O Hf O O O O O Ta O O Ta O Ta Ta O Ta O O O O O Ca Ta O Ca O O O O O O", "tags": "0111011001111001111101001101100101010000011001100000110001111011000011011112221212222212111212112221222111221211112221221212112112111111222221211111111111111111111111111", "positions_angstrom": [[8.967, 6.445, 8.484], [0.972, 9.667, 12.101], [1.281, 3.185, 12.118], [4.827, 6.964, 9.915], [9.405, 0.626, 8.37], [8.224, 5.811, 12.709], [9.302, 4.662, 10.578], [9.169, 3.607, 6.615], [5.308, 5.463, 5.656], [6.2, 3.81, 12.46], [8.344, 8.577, 13.037], [8.548, 7.392, 12.058], [3.359, 8.23, 11.935], [7.286, 8.563, 8.248], [1.901, 3.538, 7.897], [10.403, 0.391, 12.227], [7.22, 0.228, 9.593], [2.078, 4.377, 9.272], [8.805, 10.445, 9.673], [2.652, 9.743, 10.031], [4.008, 9.13, 7.737], [3.674, 4.691, 9.428], [6.119, 5.39, 8.089], [0.86, 5.498, 9.157], [5.446, 9.326, 10.912], [9.831, 0.576, 13.718], [3.455, 10.267, 8.732], [0.253, 4.321, 12.74], [2.537, 9.61, 11.637], [6.698, 5.622, 6.537], [3.082, 10.198, 5.575], [9.221, 0.377, 11.15], [2.336, 0.606, 7.908], [8.682, 1.324, 14.59], [7.866, 4.524, 6.19], [0.638, 1.77, 11.851], [9.377, 0.523, 6.743], [7.292, 7.122, 6.181], [1.704, 3.716, 6.294], [3.676, 7.601, 5.441], [1.979, 0.696, 6.314], [3.109, 2.914, 16.992], [5.631, 6.929, 12.335], [3.804, 6.419, 7.621], [4.608, 0.813, 9.255], [3.325, 1.516, 13.569], [5.918, 1.406, 11.469], [8.884, 2.026, 6.291], [8.414, 7.812, 9.158], [9.402, 3.874, 8.2], [4.685, 5.792, 8.812], [0.396, 0.261, 6.166], [1.828, 3.642, 10.69], [2.431, 2.907, 13.267], [2.661, 4.949, 5.731], [9.754, 5.168, 9.105], [0.123, 4.007, 5.933], [10.121, 6.854, 11.791], [6.143, 2.233, 12.825], [3.946, 7.337, 16.92], [7.787, 7.43, 10.611], [7.172, 8.71, 6.614], [9.666, 5.299, 12.015], [3.202, 0.402, 12.406], [8.358, 9.813, 6.245], [4.127, 9.036, 6.12], [3.829, 6.07, 6.038], [2.122, 2.226, 5.738], [4.836, 7.853, 11.276], [5.786, 0.306, 10.315], [5.762, 9.239, 5.948], [9.476, 8.951, 9.501], [8.52, 3.97, 19.333], [6.564, 3.295, 18.999], [-0.157, 1.811, 20.685], [3.334, 9.478, 23.053], [-0.167, 5.596, 24.533], [1.581, 1.641, 24.157], [3.51, 8.296, 18.693], [6.83, 4.234, 23.063], [5.108, 5.844, 20.481], [1.582, 6.893, 24.161], [8.572, 5.644, 22.582], [6.834, 8.041, 24.588], [8.57, 0.393, 22.57], [-0.168, 8.039, 24.584], [9.171, 6.706, 18.736], [-0.168, 4.23, 23.059], [4.889, 4.518, 18.951], [0.691, 10.058, 18.716], [6.951, 1.728, 20.303], [5.085, 8.363, 22.772], [3.102, 10.137, 17.646], [1.581, 5.643, 22.578], [-0.078, 4.472, 20.881], [-0.179, 8.309, 19.437], [6.83, 2.789, 24.586], [6.832, 9.48, 23.054], [8.578, 3.117, 22.77], [8.632, 5.66, 20.48], [8.581, 8.363, 22.769], [-0.169, 9.479, 23.055], [6.826, 0.347, 24.528], [1.602, 4.516, 18.986], [6.823, 8.524, 19.31], [-0.181, 9.716, 20.98], [8.578, 1.643, 24.156], [5.08, 3.117, 22.772], [1.55, 0.568, 20.416], [5.083, 5.646, 22.58], [3.232, 1.798, 20.702], [6.822, 5.318, 17.346], [-0.09, 3.259, 19.166], [4.933, 1.973, 18.888], [3.333, 0.344, 24.526], [1.584, 3.114, 22.767], [-0.168, 2.787, 24.579], [8.641, 0.646, 20.458], [5.079, 0.394, 22.568], [3.332, 8.038, 24.584], [6.705, 4.496, 20.89], [1.582, 8.364, 22.769], [7.066, 4.418, 14.798], [5.084, 6.893, 24.166], [2.846, 0.96, 15.005], [3.287, 3.228, 19.224], [5.08, 1.64, 24.156], [6.896, 8.274, 17.197], [3.328, 4.527, 20.941], [-0.176, 0.346, 24.526], [4.994, 0.616, 20.401], [6.889, 9.79, 20.939], [1.656, 5.923, 20.478], [1.518, 7.404, 18.832], [3.163, 9.751, 20.694], [8.593, 9.591, 18.969], [6.829, 5.597, 24.544], [8.581, 6.894, 24.165], [3.329, 2.786, 24.586], [3.332, 4.23, 23.06], [1.579, 0.391, 22.574], [-0.112, 6.975, 20.92], [3.332, 5.596, 24.535], [3.4, 7.031, 20.426], [0.578, 0.894, 16.398], [-0.261, 6.404, 16.919], [4.371, 5.105, 14.221], [4.839, 1.983, 13.761], [9.742, -0.017, 17.354], [8.932, 6.171, 15.666], [2.409, 1.141, 16.86], [5.79, 6.829, 16.796], [7.24, 2.808, 17.178], [8.168, 4.106, 16.233], [9.921, 4.446, 17.28], [6.273, 6.908, 14.982], [1.625, 1.907, 18.727], [1.28, 6.15, 16.04], [5.324, 7.144, 18.881], [8.122, 8.382, 15.174], [5.987, 5.435, 13.532], [8.48, 0.216, 15.824], [2.612, 4.538, 15.367], [7.39, 1.595, 13.656], [7.064, 7.003, 20.597], [9.256, 1.466, 18.455], [9.149, 2.738, 15.224], [9.963, 8.49, 16.971], [5.161, 9.617, 19.075]]}, "run_times": ["melt and quench of 2 cells with the learned potential PET-MAD, 64 runs (169 atoms): 2,121 to 4,996 s each on 4 vCPUs (AMD EPYC, Intel Xeon).", "r²SCAN relaxation, 128 runs (169 atoms): 104 to 1,045 s each on 16 vCPUs (AMD EPYC, Intel Xeon).", "HSE06 single point, 4 runs (169 atoms): 406 to 755 s each on 16 vCPUs (AMD EPYC)."]}